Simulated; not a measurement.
{"formula": "Ag4NiF7", "space_group": "P-1", "property": "electric field gradients and quadrupole couplings", "method": {"name": "r²SCAN+U (U = 2.4 eV on Ni)", "program": "our DFT code", "known_error": "In our tests on 74 crystals, none a known magnet or with a U, 83 quadrupole couplings lay typically 10% from the measured ones, but small ones can be far off, and in four salts with nearly degenerate d orbitals Fe's Mössbauer splittings were mostly 1.6 to 3 times too large."}, "notes": ["The gradients are for atoms at rest. Vzz is the tensor's principal value of largest size. A coupling is the size of eQVzz/h, for the isotope's tabulated quadrupole moment Q (Stone, IAEA, INDC(NDS)-0833, 2021). A site's number counts its element's sites in the structure's order.", "The gradient at Ni is less sure than the known error says. In our repeats of gradients over 0.3 × 10²¹ V/m² that passed our other checks, our DFT code's and VASP's sizes differed by over a quarter at 17 of 48 sites of Ni and 12 of 44 of Ir, against 4% of all others.", "The gradients are those of the magnetic state, whose order, uneven filling of the orbitals or slight distortion can give a site a gradient or an asymmetry that the structure's symmetry forbids. Where it makes a site's atoms differ, the largest is given. An NQR line leaves out the hyperfine field of that order, which would split it.", "The remaining notes are on the crystal's structure and ground state.", "r²SCAN+U can choose the wrong magnetic order, or give one to a crystal that really has none."], "caution": "Some of these results are doubtful; see the notes after them.", "values": {"sites": {"Ag1": {"Vzz_1e21_V_per_m2": -6.21, "asymmetry": 0.86}, "Ag2": {"Vzz_1e21_V_per_m2": -3.95, "asymmetry": 0.72}, "Ni": {"Vzz_1e21_V_per_m2": 2.17, "asymmetry": 0.76, "Vzz_axis": "towards a neighbouring F", "isotope": "61Ni", "quadrupole_coupling_size_MHz": 8.48, "highest_NQR_line_MHz": 4.63}, "F1": {"Vzz_1e21_V_per_m2": 9.72, "asymmetry": 0.17}, "F2": {"Vzz_1e21_V_per_m2": -7.34, "asymmetry": 0.68}, "F3": {"Vzz_1e21_V_per_m2": 8.0, "asymmetry": 0.94}, "F4": {"Vzz_1e21_V_per_m2": 5.55, "asymmetry": 0.99}}}, "structure": {"cell": {"a": 3.868, "b": 5.321, "c": 8.202, "alpha": 74.99, "beta": 80.71, "gamma": 86.68}, "sites": [["Ag", "2i", 0.2637, 0.8289, 0.3873], ["Ag", "2i", 0.4725, 0.4017, 0.18], ["Ni", "1a", 0, 0, 0], ["F", "1d", 0.5, 0, 0], ["F", "2i", 0.0094, 0.365, 0.859], ["F", "2i", 0.092, 0.8951, 0.7765], ["F", "2i", 0.29, 0.2955, 0.477]], "relaxed_in": "r²SCAN+U (U = 2.4 eV on Ni)", "starting_structure": "a calculated one from the Alexandria database"}, "ground_state": {"method": "r²SCAN+U", "program": "our DFT code", "energy_above_hull_meV_per_atom": 39, "magnetic_order": "antiferromagnetic"}, "notes_on_the_results": {"notes": ["By Löwdin's projections, Ni's d orbitals hold 8.19 electrons, and dxy + dx²−y² − (dxz + dyz)/2 − dz² is 0.00, with z along the axis of Vzz. These counts move charge from anions to cations, so they compare only between sites with like neighbours, and to about 0.03 electron. A positive imbalance makes Vzz more positive, but uneven p orbitals, which aren't counted, often outweigh it.", "At Ag1, Ag2, F1, F2, F3 and F4, a coarser mesh of k-points may change the gradient by up to a quarter, or by 0.04 × 10²¹ V/m² where it is small.", "Where the asymmetry is near 1, Vzz's sign and axis say little.", "The remaining notes are on the crystal's structure and ground state.", "The crystal's relaxation began in space group C2/m with 12 atoms in the primitive cell, and didn't keep that symmetry.", "Against the structure on which the magnetic orders were first compared, the lowest one's relaxation strains the crystal by up to 6.5% and shifts atoms by up to 0.24 Å.", "The electrons with a U may settle in several states, and this is the lowest that a search found in this cell.", "The ground state's Fermi level lies about 0.2 eV below a gap of about 1.4 eV, with 2 holes between them for every 24 atoms.", "The crystal comes out as a metal with its U, which suits insulators: a U favours moments, and an order of charges or orbitals that would open a gap can be missed."]}, "run_times": {"this_property": ["Our DFT code, r²SCAN+U single point with electric field gradients (24 atoms, 637 k-points, spin-polarised): 2.2 min on 32 vCPUs (AMD EPYC).", "Our DFT code, r²SCAN+U single point with electric field gradients (24 atoms, 300 k-points, spin-polarised): 90 s on 16 vCPUs (AMD EPYC).", "Our DFT code, r²SCAN+U single point (24 atoms, 360 k-points, spin-polarised): 2.6 min on 16 vCPUs (AMD EPYC).", "Together these used 2.3 vCPU-hours."]}}